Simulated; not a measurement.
{"formula": "Bi2InO4Br", "space_group": "P4/mmm", "property": "band gap", "method": {"name": "HSE06, without phonons or spin–orbit coupling, but for the values that name the coupling", "program": "dft", "known_error": "In our tests on 56 compounds of Tl, Pb or Bi, HSE06 without spin–orbit coupling missed the measured gap by 0.5 eV on average, and was usually too wide."}, "notes": ["The change that spin–orbit coupling makes to the gap is from HSE06 made self-consistent with it.", "In our tests on 16 gaps under 4 eV, HSE06 with the coupling was 0.2 eV narrower than measured on average, and it can be 1 eV narrower in an ionic crystal."], "structure": {"cell": {"a": 3.823, "c": 9.25}, "sites": [["Bi", "2g", 0, 0, 0.2646], ["In", "1c", 0.5, 0.5, 0], ["O", "4i", 0, 0.5, 0.1427], ["Br", "1d", 0.5, 0.5, 0.5]], "relaxed_in": "r²SCAN", "starting_structure": "a calculated one, made by putting other elements into a structure from the Materials Project or the Crystallography Open Database and relaxing it with the learned potential PET-OMat"}, "values": {"band_gap_eV": 2.49, "gap_type": "indirect", "valence_top_at": "R", "conduction_bottom_at": "Γ", "least_direct_gap_eV": 3.08, "least_direct_gap_at": "Γ", "band_gap_with_spin_orbit_eV": 2.25, "least_direct_gap_with_spin_orbit_eV": 2.83}, "ground_state": {"method": "r²SCAN", "program": "dft", "energy_above_hull_meV_per_atom": 18, "band_gap_eV": 1.98, "band_gap_with_spin_orbit_eV": 1.75, "magnetic_order": "none"}, "run_times": {"this_property": ["HSE06 single point with band energies (8 atoms, 72 k-points, bands at 3 k-points): 14 s on 16 vCPUs (Intel Xeon).", "HSE06 single point (8 atoms, 36 k-points): 5 s on 16 vCPUs (Intel Xeon).", "HSE06+SOC single point (8 atoms, 36 k-points): 32 s on 16 vCPUs (Intel Xeon).", "Together these used 14 vCPU-minutes."]}}